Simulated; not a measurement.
{"formula": "ZnSn(SO4)2", "space_group": "R-3", "property": "relaxed structure and formation energy", "method": {"name": "r²SCAN", "program": "dft", "known_error": "On oxides and halides in our tests, it missed measured formation enthalpies by 0.07 eV per atom and volumes by 1% on average. Its competing phases and elements may have used one too. Put on one zero, their energies agreed within 0.13 meV per atom in nine of ten, but about one magnetic run in fifty ended in another state."}, "notes": ["A learned potential took the relaxation's first steps, and DFT finished it. No distortion of lower symmetry was looked for, except any that an order of spins or orbitals brings, so the crystal may be unstable against one.", "The values with spin–orbit coupling rest on a further run, with no atom moved. All the others leave it out.", "The hull is built from a list of measured and predicted phases of these elements, in the same method. Most of those were relaxed by a learned potential and then loosely by DFT, which in a few left the potential's cell as it was.", "A label such as O1 counts that element's sites, in the structure's order.", "Our list of phases has no other structure of this formula, so none was compared.", "The gap in r²SCAN is typically 20 to 30% too narrow, by our tests."], "structure": {"cell": {"a": 4.791, "c": 21.329}, "sites": [["Zn", "3a", 0, 0, 0], ["Sn", "3b", 0, 0, 0.5], ["S", "6c", 0, 0, 0.2534], ["O", "6c", 0, 0, 0.1835], ["O", "18f", 0.0079, 0.298, 0.7255]], "relaxed_in": "r²SCAN", "before_relaxation": {"source": "a calculated one from the Alexandria database", "space_group": "R-3", "cell": {"a": 4.847, "c": 21.798}, "sites": [["Zn", "3a", 0, 0, 0], ["Sn", "3b", 0, 0, 0.5], ["S", "6c", 0, 0, 0.2536], ["O", "6c", 0, 0, 0.1846], ["O", "18f", 0.009, 0.2973, 0.7257]]}}, "values": {"formation_energy_eV_per_atom": -1.474, "energy_above_hull_meV_per_atom": 65, "cohesive_energy_eV_per_atom": 4.26, "band_gap_eV": 4.58, "gap_is_direct": false, "least_direct_gap_eV": 4.93, "density_g_per_cm3": 4.42, "volume_Å3_per_atom": 11.78, "magnetic_order": "none", "formation_energy_with_spin_orbit_eV_per_atom": -1.471, "band_gap_with_spin_orbit_eV": 4.5, "least_direct_gap_with_spin_orbit_eV": 4.84, "dimensions_of_bonding": 3, "is_polar": false, "nearest_neighbours_Å": {"S–O": 1.48, "Zn–O": 2.09, "Sn–O": 2.79}, "neighbours": {"Zn": "6 O at 2.09 Å [ZnO₆ octahedron]", "Sn": "12 O (6 at 2.79 and 6 at 2.87 Å) [SnO₁₂ cuboctahedron]", "S": "4 O (3 at 1.48 and 1 at 1.49 Å)", "O1": "1 S at 1.49 Å and 3 Sn at 2.79 Å", "O2": "1 S at 1.48 Å, 1 Zn at 2.09 Å (S–O–Zn 130°) and 1 Sn at 2.87 Å"}, "lowest_mixture_of_other_formulas": [{"formula": "ZnSn(SO4)3", "space_group": "R3c", "share_of_atoms": 0.472, "formation_energy_eV_per_atom": -1.495, "structure_is_from": "the Materials Project"}, {"formula": "ZnSO4", "space_group": "Pnma", "share_of_atoms": 0.333, "formation_energy_eV_per_atom": -1.566, "structure_is_from": "the Materials Project"}, {"formula": "SnO2", "space_group": "P4_2/mnm", "share_of_atoms": 0.167, "formation_energy_eV_per_atom": -1.869, "structure_is_from": "the Materials Project"}, {"formula": "S", "share_of_atoms": 0.028}], "energy_above_that_mixture_meV_per_atom": 65}, "notes_on_the_results": {"notes": ["Through its 6 O, Zn shares corners with 6 Sn and 6 S. Through its 12 O, Sn shares edges with 6 Sn and 6 S, and corners with 6 Zn. Through its 4 O, S shares edges with 3 Sn, and corners with 3 Zn.", "The formation energy is relative to hcp Zn, grey Sn, orthorhombic S₈ and O₂ molecules.", "No moments survive from a start with parallel spins.", "The band gap is indirect, from a point near k = (0.39, −0.09, 0.96) to the zone-boundary point k = (0, 0, 1.5). The least direct gap lies at the zone-boundary point k = (0, 0, 1.5). Here k is in the reciprocal axes of the conventional cell."]}, "run_times": {"relaxation_and_ground_state": ["The learned potential PET-MAD, first guess at the structure, which DFT may not use (12 atoms): 11 s on 4 vCPUs (AMD EPYC).", "r²SCAN single point, 2 runs (12 atoms): 7 s (49 k-points) and 10 s (81 k-points, spin-polarised) on 4 vCPUs (AMD EPYC).", "r²SCAN relaxation (12 atoms, 81 k-points, 7 steps): 15 s on 4 vCPUs (AMD EPYC).", "r²SCAN relaxation (12 atoms, 256 k-points, 2 steps): 6 s on 16 vCPUs (AMD EPYC).", "r²SCAN single point with band energies, 2 runs (12 atoms, 81 k-points): 9 s (bands at 22 k-points) and 12 s (bands at 69 k-points) on 4 vCPUs (AMD EPYC).", "r²SCAN+SOC single point with band energies (12 atoms, 49 k-points, bands at 10 k-points): 7 s on 16 vCPUs (AMD EPYC).", "Together these used 7.7 vCPU-minutes."]}}